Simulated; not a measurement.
{"formula": "La3Sn5", "space_group": "Cmcm", "property": "pair of antisites", "of": {"defect": "La and Sn on each other's sites", "charge": 0}, "method": {"name": "r²SCAN supercell, relaxed in a fixed cell", "program": "dft", "known_error": "It wasn't checked against measurement; in our tests larger cells changed it by up to 0.52 eV, and may change it by more where the two atoms aren't neighbours or leave their sites."}, "notes": ["Two nearby atoms of unlike elements, from among La and Sn, were exchanged in a supercell of 48 atoms that repeats every 10.5 Å, and all atoms were relaxed in the fixed cell.", "An element's sites are numbered in the order in which the structure lists them.", "The values leave out spin–orbit coupling.", "The remaining notes are on the crystal's structure and ground state.", "A real form can lie above another if it is made at high pressure or temperature. DFT can also misrank two forms, as r²SCAN puts rutile above anatase, and hcp Co above bcc."], "caution": "The crystal's structure or ground state is in some doubt; see the notes after the results.", "values": {"energy_to_exchange_two_nearby_atoms_eV": 1.58}, "structure": {"cell": {"a": 10.471, "b": 8.401, "c": 10.693}, "sites": [["La", "4c", 0, 0.1403, 0.25], ["La", "8e", 0.2983, 0, 0], ["Sn", "4c", 0, 0.5314, 0.25], ["Sn", "8f", 0, 0.1803, 0.5496], ["Sn", "8g", 0.2073, 0.7851, 0.25]], "relaxed_in": "r²SCAN", "starting_structure": "a calculated one from the Materials Project"}, "ground_state": {"method": "r²SCAN", "program": "dft", "energy_above_hull_meV_per_atom": 7, "magnetic_order": "none"}, "notes_on_the_results": {"notes": ["The cheapest pair is La1–Sn1 (3.29 Å), whose exchange takes 1.58 eV.", "The mean distance to the atoms that were nearest to each site goes from 3.32 to 3.33 Å with Sn on La1's site (1 La and 6 Sn, which end at 2.94 to 3.80 Å) and from 3.17 to 3.57 Å with La on Sn1's site (5 Sn, which end at 3.22 to 3.69 Å). Those atoms are each site's nearest before the swap, and needn't be so afterwards. The distances that shorten by 0.4 Å or more, to under 3.6 Å, are 2 La–Sn from 3.70 to 3.26 Å, 2 La–Sn from 4.35 to 3.49 Å, 2 Sn–Sn from 3.44 to 2.94 Å and 2 Sn–Sn from 3.69 to 3.19 Å. In all, 1 Sn and 1 La move by 0.9 to 1.0 Å.", "A learned potential (PET-OMat) gave DFT its first guesses, and found no other low minimum by pushing the atoms around this pair, leaving aside any in which it goes back. Also relaxed: La1–Sn3 (3.30 Å), 0.32 eV higher; La1–Sn2 (3.22 Å) from a pushed guess, 0.52 eV higher; La1–Sn2 (3.22 Å) from its first guess, 0.54 eV higher. That comparison is only on the relaxation's coarser k-points. Further pairs were relaxed only with that potential, which puts La2–Sn2 (3.46 Å), La2–Sn3 (3.36 Å), La2–Sn1 (3.42 Å) and 4 more higher, though it can misrank them.", "The remaining notes are on the crystal's structure and ground state.", "The crystal lies 7 meV per atom above another structure of this formula, one built by analogy with a form of La₃Ge₅, in space group Fdd2."]}, "run_times": {"this_property": ["The learned potential PET-OMat, relaxations of a supercell with an antisite pair (48 atoms, 10 defect positions): 39 s on 16 vCPUs (AMD EPYC).", "r²SCAN relaxation in a fixed cell, 5 runs (48 atoms, 3×3×3 k-mesh): from 72 s (5 steps) to 2.6 min (6 steps) on 16 vCPUs (AMD EPYC), summing to 8.5 min.", "r²SCAN single point, 2 runs: 25 s (16 atoms, 360 k-points) and 2.2 min (48 atoms, 120 k-points) on 16 vCPUs (AMD EPYC).", "r²SCAN single point (16 atoms, 81 k-points): 42 s on 4 vCPUs (Intel Xeon).", "Together these used 3.2 vCPU-hours.", "Its runs, timed or not, include those on the perfect crystal."]}}